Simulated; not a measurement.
{"film": "amorphous In–Ga–Zn oxide (In:Ga:Zn = 2:1:2)", "defect": "one added H", "method": "Plane-wave PAW DFT in VASP 6.6.1, with the potentials In_d, Ga_d_GW, Zn, O and H, at 450 eV, in a periodic amorphous cell of about 72 metal atoms, made self-consistent at the one k-point (¼, ¼, ¼). Each run begins with a rough one in PBEsol, which in a charged cell gives a BRMIX warning, as it starts from neutral atoms. Every run is a single point at a structure that r²SCAN relaxed in our DFT code, in a cell that a learned potential had quenched. A defect's structure is a minimum from a search about one site. It needn't be the lowest there, nor its charge the stable one. The cell has one defect for about 100 O, and a uniform background cancels any charge. Its O are matched to the perfect film's by the least movement, which also names any vacant site, and a distance from the defect is from the nearest of that site and its H. r²SCAN and LAK are meta-GGAs, and HSE06 is a screened hybrid. A shift is a core electron's binding energy, as XPS sees it, less its element's mean in the perfect cell. An initial-state shift has no hole, and is that of the depth of r²SCAN's 1s level, for the metals too. A shift with the hole comes from the cost in total energy of taking an electron from one atom's O 1s, In 3d, Ga 2p or Zn 2p shell and out of the cell, while the valence electrons relax, without spin, and the atoms and the other core electrons are held. That cost less the 1s level's depth is set against its mean over eight O, or two atoms of that metal, drawn at random from the perfect cell, and the difference is added to the initial-state shift. A defect's cell is aligned with the perfect one on the levels of the half of the atoms that lie furthest from the defect. The atoms described are any hydroxyl's O, the nearest metal to any H on metal and, where electrons are trapped, the nearby metal or pair of metals whose spheres gain most s electrons in r²SCAN. Beside an H, those must also match the metals that hold the electrons in our DFT code. If that leaves no O or no metal, the most changed one is added, which is that within 4 Å whose 1s level the defect moves most, up or down. In, Ga and Zn count as bonded to O within 2.65, 2.35 and 2.5 Å, and to H within 2.45, 2.2 and 2.25, and H to O within 1.3.", "film's_making": "The film is modelled by 7 cubic, periodic and stoichiometric cells of 161 atoms, with no surface and no hydrogen of their own. A learned potential cooled each from a melt, at 10 K/ps from 1,900 to 700 K, at no pressure. 1 more of this film's cells was dropped for beginning to crystallise. r²SCAN relaxed the cells to zero pressure, though a cube keeps a shear stress of about 1 GPa, and aged them: it put a vacancy (neutral, and +2) or a proton at each O, or a hydride beside each metal atom, relaxed, undid that and relaxed again, and kept any form that was over 0.04 eV lower with no O–O or metal–metal bond. A wider search can still find lower ones. A sputtered or ALD film isn't made so, and its structure may differ.", "known_errors": "An initial-state shift can have the wrong sign beside a defect: in our first 450 or so defects, r²SCAN's hole added 0.4 to 1.0 eV at a hydroxyl, and took 0.3 to 1.0 eV from a metal with trapped electrons, 0.2 ± 0.1 from a hydride's metal and 0.1 ± 0.2 from an O beside a vacancy. Beside a charged defect that was alone, with no free carriers, the shifts would be roughly 0.2 eV higher for each positive charge and lower for each negative one, which can be 100% of them, and that isn't added. The few drawn atoms leave the zero of the shifts with a hole unsure by about 0.04 eV, or 8% of a shift of 0.5 eV. In five defects' cells, a cutoff of 600 eV or four k-points moved r²SCAN's shifts by at most 0.01 eV, or 2% of their mean size. Between gases, such shifts were within about 5% of those of PySCF with all electrons, though each metal had only two or three gases. No larger cell was tried, and no second code has repeated a film.", "lab_check": "Against hydroxyls' measured O 1s shifts in eight crystalline hydroxides and oxyhydroxides, r²SCAN's were 14% (0.16 eV) off on average, mostly too small, which passes our bar of 25%. LAK's and HSE06's were 12% off. In amorphous InGaZnO₄, ZnGa₂O₄ and ZnAl₂O₄, seven separations of O 1s from a metal's line, less the same in that metal's own oxide, were 92% (0.23 eV) off in r²SCAN, which misses that bar, though the sources themselves scatter by 0.1 to 0.3 eV. The shifts of metal–metal bonds in GaSe and InSe had the right sign and were 33% too small, but are too few for a test. No shift at a vacancy or a hydride was checked.", "series": "XPS shifts: added H atoms in amorphous In–Ga–Zn oxide (In:Ga:Zn = 2:1:2)", "cell": {"name": "cell 4, site 157", "atoms_with_no_defect": "In28 Ga14 Zn28 O91", "side_Å": 12.72, "film's_density_g/cm³": 6.03}, "charge": "+1", "hydrogen_is": "a hydroxyl", "atoms_within_4_Å_of_the_defect_or_described_below,_by_their_numbers_in_this_cell,_xyz_in_Å": "H 161: 0.00 0.00 0.00; O 145: 0.97 0.14 -0.18; O 87: -1.71 0.16 0.60; In 18: 0.82 2.05 1.16; Ga 29: -2.42 -1.20 -0.42; In 26: 2.22 -0.75 1.41; O 81: -0.73 2.73 -0.12; O 117: 0.93 0.62 2.63; In 10: 1.59 -0.20 -2.38; Ga 32: 0.38 -2.85 -0.54; O 149: -1.36 -2.68 -0.12; Ga 41: -2.45 1.76 -0.04; O 109: 1.12 -2.64 1.22; O 82: 1.35 -2.29 -1.96; O 75: 1.33 1.91 -2.54; O 102: -2.19 1.77 -2.09; O 134: -0.42 -0.40 -3.47; O 157: -2.87 -0.91 -2.10; Zn 61: -0.62 -2.97 2.24; In 19: -0.35 3.05 -2.22; Zn 57: -2.97 -0.88 2.27; Zn 47: -0.63 0.16 3.81; O 156: 3.62 1.09 0.98; O 150: -1.43 -1.57 3.31", "atoms": [{"line": "O 1s of atom 145", "is": "a hydroxyl's O", "neighbours_(and_how_many_O_each_metal_has)": "In at 2.21 Å (6 O), In at 2.32 Å (6 O), In at 2.34 Å (5 O); H at 0.993 Å", "from_the_defect_Å": 0.99, "in_the_perfect_film": "In at 2.14 Å (5 O), In at 2.15 Å (6 O), In at 2.18 Å (6 O), Ga at 2.28 Å (5 O)", "moved_from_there_Å": 0.5, "initial-state_shift_in_r²SCAN_eV": 1.0, "of_which_the_change_from_the_perfect_film_eV": 0.93, "shift_with_the_hole_eV": {"r²SCAN": 1.55, "LAK": 1.71, "HSE06": 1.6}}, {"line": "In 3d of atom 26", "is": "the most changed metal within 4 Å", "neighbours": "O at 2.10, 2.12, 2.20, 2.21, 2.24 and 2.35 Å; nearest metal In at 3.14 Å", "from_the_defect_Å": 2.74, "in_the_perfect_film": "O at 2.11, 2.12, 2.18, 2.21, 2.25 and 2.28 Å; nearest metal In at 3.03 Å", "moved_from_there_Å": 0.12, "initial-state_shift_in_r²SCAN_eV": 0.17, "of_which_the_change_from_the_perfect_film_eV": 0.34, "shift_with_the_hole_eV": {"r²SCAN": 0.22, "LAK": 0.25, "HSE06": 0.19}}], "other_atoms_within_4_Å": {"columns": "the atom (and its neighbours), its distance from the defect in Å, its initial-state shift in r²SCAN, and the change in that from the perfect film, in eV", "rows": ["O 87 (Ga2Zn, was InGa2) 1.82 0.00 -0.02", "In 18 (5 O) 2.50 0.45 0.18", "Ga 29 (4 O) 2.73 -0.29 -0.04", "O 81 (In2GaZn) 2.83 0.26 0.02", "O 117 (In2Zn2) 2.86 0.38 0.34", "In 10 (6 O) 2.87 0.21 0.23", "Ga 32 (4 O, was 5 O) 2.93 0.25 -0.02", "O 149 (Ga2Zn2) 3.01 0.46 0.06", "Ga 41 (5 O) 3.02 0.01 0.09", "O 109 (In2GaZn) 3.12 0.68 0.32", "O 82 (InGaZn, was InGaZn2) 3.30 0.19 -0.05", "O 75 (In2Zn) 3.45 -0.27 0.11", "O 102 (In2Ga2) 3.51 0.33 0.21", "O 134 (In2GaZn) 3.52 0.02 0.18", "O 157 (InGa2) 3.67 -0.38 0.11", "Zn 61 (5 O) 3.77 0.48 0.22", "In 19 (5 O) 3.79 -0.10 0.01", "Zn 57 (5 O, was 4 O) 3.84 0.23 -0.01", "Zn 47 (4 O) 3.87 0.04 0.18", "O 156 (In3Zn) 3.91 -0.28 0.14", "O 150 (Zn3) 3.94 0.29 0.19"]}, "initial-state_shifts_in_r²SCAN_of_the_cell's_90_O_other_than_a_hydroxyl's": {"mean_change_from_the_perfect_film_of_the_12_within_4_Å_eV": 0.13, "greatest_eV": {"here": 0.96, "at_the_same_sites_in_the_perfect_film": 0.84}, "number_over_+0.8_eV": {"here": 2, "at_the_same_sites_in_the_perfect_film": 3}}, "rough_addition_to_the_shifts_beside_the_defect_if_it_were_alone,_with_no_background_or_free_carriers,_as_a_point_charge_in_the_film's_calculated_static_permittivity_eV": 0.2, "mean_seconds_for_one_hole_on_16_vCPUs,_with_the_last_two_starting_from_r²SCAN's_orbitals": {"the start in PBEsol": 188, "r²SCAN": 270, "LAK": 355, "HSE06": 2500}, "run_times": ["r²SCAN ground state, with core levels and field gradients, in VASP, 2 runs (161 to 162 atoms): 602 to 863 s each on 16 vCPUs (AMD EPYC, Intel Xeon).", "single points with a core hole in r²SCAN, then LAK, then HSE06, in VASP, 2 runs (162 atoms): 3,309 to 3,322 s each on 16 vCPUs (AMD EPYC).", "LAK ground state, with core levels and field gradients, in VASP (162 atoms): 984 s on 16 vCPUs (Intel Xeon).", "HSE06 ground state, with core levels and field gradients, in VASP (162 atoms): 4,580 s on 16 vCPUs (Intel Xeon)."]}